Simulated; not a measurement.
{"formula": "Cs2Sb2B2O7", "space_group": "P-3m1", "property": "spin–orbit splittings at the band edges", "method": {"name": "r²SCAN with spin–orbit coupling", "program": "dft", "known_error": "In our tests on 11 semiconductors with no atom heavier than tellurium, r²SCAN's split-off energies were typically 5% under the measured ones (in Carrier and Wei, arXiv:cond-mat/0403409), while its gaps are usually too narrow, and its spin splittings have had only one test against measurement (Sakano et al., arXiv:1205.3005)."}, "notes": ["The bands, and so the gap, were made self-consistent with spin–orbit coupling, with no atom moved.", "The crystal has an inversion, which with time reversal keeps every level twofold, so no band's spins are split.", "The remaining notes are on the crystal's structure and ground state.", "The gap in r²SCAN is typically 20 to 30% too narrow, by our tests."], "values": {"r²SCAN_gap_without_the_coupling_eV": 3.45, "r²SCAN_gap_with_the_coupling_eV": 3.45, "valence_top_at": "Γ", "conduction_bottom_at": "K", "valence_spin_splitting_meV": 0, "valence_spin_splitting_coefficient_α_eV_Å": 0, "conduction_spin_splitting_meV": 0, "conduction_spin_splitting_coefficient_α_eV_Å": 0}, "structure": {"cell": {"a": 5.245, "c": 9.227}, "sites": [["Cs", "2d", "1/3", "2/3", 0.3735], ["Sb", "2d", "1/3", "2/3", 0.8984], ["B", "2c", 0, 0, 0.156], ["O", "1a", 0, 0, 0], ["O", "6i", 0.1529, 0.8471, 0.7821]], "relaxed_in": "r²SCAN", "starting_structure": "a calculated one from the Open Quantum Materials Database"}, "ground_state": {"method": "r²SCAN", "program": "dft", "energy_above_hull_meV_per_atom": 44, "magnetic_order": "none"}, "notes_on_the_results": {"notes": ["Without the coupling, neither edge is a threefold level that lies clear of the other bands, so no split-off energy is given."]}, "run_times": {"this_property": ["r²SCAN+SOC single point with band energies (13 atoms, 75 k-points, with a search for the band edges over many further k-points): 12 s on 16 vCPUs (Intel Xeon)."]}}